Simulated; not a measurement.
{"formula": "CdAl2Te4", "space_group": "I-4", "property": "lattice thermal conductivity", "of": {"temperature_K": 300}, "method": {"name": "the phonons' Boltzmann equation with three-phonon, four-phonon and isotope scattering, and wave-like tunnelling between branches, on forces from r²SCAN+rVV10", "program": "The DFT code, phono3py 4.13 and FourPhonon 1.3, with our own scripts for the force constants", "known_error": "In our test of r²SCAN near 300 K on 44 crystals that are bonded in three dimensions, it lay typically 13% above single crystals' measured values and 50% above polycrystals', and one in ten was off by a factor of 2."}, "notes": ["The crystal is taken as perfectly ordered, and any mixing of its elements on one kind of site, as in a solid solution, would usually lower the conductivity, and greatly if their masses differ widely.", "The conductivity is a mean over directions, for the perfect lattice as it is at 0 K, whether or not that survives to this temperature.", "The force constants were fitted to the forces in 206 randomly displaced supercells, with Born charges found by perturbation theory with r²SCAN.", "The strongest bonds set the cubic forces' share, which says little of a loosely held atom.", "The carriers' medians are weighted by the heat that each mode carries, and that of the free path needn't be the product of the other two. These medians follow whichever modes still carry the heat, so more scattering can raise them.", "Branches are counted from the lowest at each wavevector.", "The phonons' mesh has 1,694 wavevectors, and a listed mode's share of the heat is that of all its equivalent wavevectors together. The modes nearest Γ also stand for the longer waves that the mesh misses, so their shares, and those of the lowest frequencies, depend on the mesh.", "Tunnelling between branches is in the conductivity, and is left out of the shares of the heat and of the medians.", "The grains' walls are taken to scatter every phonon. The values by axis within one grain include tunnelling.", "Wavevectors q are in the reciprocal axes of the conventional cell.", "The values leave out spin–orbit coupling.", "The remaining notes are on the crystal's structure and ground state.", "The gap in r²SCAN+rVV10 is typically 20 to 30% too narrow, by our tests.", "With spin–orbit coupling a gap in r²SCAN+rVV10 is usually too narrow, so it needn't be nearer the real one than the gap without."], "caution": "Some of these results are doubtful; see the notes after them.", "values": {"conductivity_W_per_m_K": 3.6, "conductivity_by_axis_W_per_m_K": {"a": 3.5, "b": 3.5, "c": 3.8}, "isotopically_pure_conductivity_W_per_m_K": 3.7, "conductivity_in_100_nm_grains_W_per_m_K": 2.0, "conductivity_by_axis_within_one_100_nm_grain_W_per_m_K": {"a": 1.9, "b": 1.9, "c": 2.0}, "frequency_below_which_heat_is_carried_in_100_nm_grains_cm-1": {"50%": 36, "90%": 93}, "percent_of_heat_by_the_lowest_three_branches_in_100_nm_grains": 74, "lattice_thermal_diffusivity_mm2_per_s": 3.0, "isochoric_heat_capacity_MJ_per_m3_K": 1.21, "heat_carriers": {"median_free_path_nm": 82, "median_speed_km_per_s": 1.7, "median_lifetime_ps": 41, "percent_of_heat_capacity_that_carries_half_the_heat": 1.0}, "frequency_below_which_heat_is_carried_cm-1": {"50%": 29, "90%": 68}, "percent_of_heat_by_frequency_cm-1": {"0 to 20": 28, "20 to 40": 48, "40 to 60": 12, "60 to 80": 5, "80 to 100": 2, "100 to 120": 1, "over 120": 4}, "percent_of_heat_by_branch": {"1": 34, "2": 29, "3": 21, "4": 2, "5": 1, "6": 2, "7 to 21": 10}, "modes_that_carry_the_most_heat": [{"branch": 3, "at": "q = (1/11, 0, 1/7)", "equivalent_wavevectors": 8, "frequency_cm-1": 22, "speed_km_per_s": 3.4, "lifetime_ps": 65, "percent_of_heat": 2.9}, {"branch": 3, "at": "q = (1/11, 0, 0)", "equivalent_wavevectors": 4, "frequency_cm-1": 15, "speed_km_per_s": 3.0, "lifetime_ps": 120, "percent_of_heat": 2.8}, {"branch": 1, "at": "q = (1/11, 0, 0)", "equivalent_wavevectors": 4, "frequency_cm-1": 10, "speed_km_per_s": 2.0, "lifetime_ps": 280, "percent_of_heat": 2.7}, {"branch": 1, "at": "q = (1/11, 0, 1/7)", "equivalent_wavevectors": 8, "frequency_cm-1": 9, "speed_km_per_s": 1.5, "lifetime_ps": 270, "percent_of_heat": 2.4}, {"branch": 2, "at": "q = (1/11, 0, 0)", "equivalent_wavevectors": 4, "frequency_cm-1": 11, "speed_km_per_s": 2.2, "lifetime_ps": 180, "percent_of_heat": 2.1}, {"branch": 3, "at": "q = (0, 0, 1/7)", "equivalent_wavevectors": 2, "frequency_cm-1": 13, "speed_km_per_s": 3.1, "lifetime_ps": 240, "percent_of_heat": 2.1}, {"branch": 1, "at": "q = (1/11, 1/11, 1/7)", "equivalent_wavevectors": 8, "frequency_cm-1": 13, "speed_km_per_s": 2.0, "lifetime_ps": 150, "percent_of_heat": 2.1}, {"branch": 2, "at": "q = (1/11, 0, 1/7)", "equivalent_wavevectors": 8, "frequency_cm-1": 14, "speed_km_per_s": 2.2, "lifetime_ps": 99, "percent_of_heat": 1.9}], "heat_capacity_weighted_anharmonic_linewidth_percent_of_frequency": 0.88, "cubic_forces_at_classical_thermal_displacements_percent_of_harmonic": 19, "four_phonon_percent_of_heat_carrying_phonons_scattering": 9, "tunnelling_percent_of_conductivity": 1}, "structure": {"cell": {"a": 6.193, "c": 11.782}, "sites": [["Cd", "2a", 0, 0, 0], ["Al", "2b", 0, 0, 0.5], ["Al", "2c", 0, 0.5, 0.25], ["Te", "8g", 0.2261, 0.2455, 0.6378]], "relaxed_in": "r²SCAN+rVV10", "starting_structure": "a calculated one from the Materials Project"}, "ground_state": {"method": "r²SCAN+rVV10", "program": "dft", "energy_above_hull_meV_per_atom": 0, "magnetic_order": "none"}, "notes_on_the_results": {"notes": ["The conductivity would be 11% higher without four-phonon scattering, and 1% lower in the relaxation-time approximation.", "Our own correction for the longest sound waves, which phono3py's mesh samples poorly, gives 10% of the conductivity.", "By the fitted force constants, the lowest optical mode at Γ is 53 cm⁻¹, moving the atoms mostly perpendicular to c, with 66% of its kinetic energy on Te and 31% on Cd; and the lowest mode of the waves that double the cell, at q = (1/2, 1/2, 0), is 35 cm⁻¹, with 65% of its kinetic energy on Te and 28% on Cd. Under 40 cm⁻¹ the fit can be off by tens of cm⁻¹, and can hide a weak instability. A mode can be low because its atoms are heavy, so these shares needn't show which atom is held most loosely.", "A separate calculation of its harmonic spectrum, by frozen waves, found no imaginary mode at its own wavevectors."]}, "run_times": {"this_property": ["Drawing of randomly displaced supercells: 1 s on 4 vCPUs (AMD EPYC).", "r²SCAN+rVV10 single point, 97 runs: from 6 s to 23 s (both of those: 28 atoms, 9 k-points) on 16 vCPUs, summing to 21 min.", "r²SCAN+rVV10 single point, 113 runs: from 9 s (21 atoms, 9 k-points) to 71 s (28 atoms, 12 k-points) on 4 vCPUs, summing to 49 min.", "r²SCAN DFPT permittivity and Born charges with their ground state (7 atoms, 75 k-points, 7×7×7 k-mesh for the density and further k-points of its own for the field's response): 80 s on 4 vCPUs (AMD EPYC 9R45).", "phono3py and FourPhonon, phonon Boltzmann transport with three-phonon scattering and randomly sampled four-phonon processes, after a fit of force constants to given forces (7 atoms, 1,694 three-phonon q-points): 6.2 min on 16 vCPUs (AMD EPYC).", "Together these used 11 vCPU-hours."]}}